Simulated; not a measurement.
{"formula": "KSn2I6", "space_group": "C2/m", "property": "electric field gradients and quadrupole couplings", "method": {"name": "r²SCAN+rVV10", "program": "dft", "known_error": "In our tests on 74 crystals, 83 quadrupole couplings of various elements lay typically 10% from the measured ones, and within 25% four times in five, though small ones can be far off."}, "notes": ["The gradients are for atoms at rest. Vzz is the tensor's principal value of largest size. A coupling is the size of eQVzz/h, for the isotope's tabulated quadrupole moment Q (Stone, IAEA, INDC(NDS)-0833, 2021). A site's number counts its element's sites in the structure's order.", "Spin–orbit coupling is left out, which can move the gradients at and beside Sn and I. In our tests it moved some heavy elements' by next to nothing, and Bi's in Bi₂Se₃ by over half."], "caution": "Some of these results are doubtful; see the notes after them.", "values": {"sites": {"K": {"Vzz_1e21_V_per_m2": 1.12, "asymmetry": 0.08, "isotope": "39K", "quadrupole_coupling_size_MHz": 1.64, "highest_NQR_line_MHz": 0.821}, "Sn": {"Vzz_1e21_V_per_m2": -4.22, "asymmetry": 0.37}, "I1": {"Vzz_1e21_V_per_m2": 48.8, "asymmetry": 0.27, "Vzz_axis": "along a (towards a neighbouring Sn)", "isotope": "127I", "quadrupole_coupling_size_MHz": 812, "highest_NQR_line_MHz": 240}, "I2": {"Vzz_1e21_V_per_m2": 69.5, "asymmetry": 0.13, "Vzz_axis": "along b", "isotope": "127I", "quadrupole_coupling_size_MHz": 1156, "highest_NQR_line_MHz": 346}, "I3": {"Vzz_1e21_V_per_m2": 47.6, "asymmetry": 0.06, "Vzz_axis": "towards a neighbouring Sn", "isotope": "127I", "quadrupole_coupling_size_MHz": 792, "highest_NQR_line_MHz": 237}}}, "structure": {"cell": {"a": 14.537, "b": 5.8, "c": 11.051, "beta": 120.59}, "sites": [["K", "2a", 0, 0, 0], ["Sn", "4i", 0.1922, 0, 0.6713], ["I", "4i", 0.0045, 0, 0.6886], ["I", "4i", 0.2937, 0, 0.379], ["I", "4i", 0.3423, 0, 0.9656]], "relaxed_in": "r²SCAN+rVV10", "starting_structure": "a calculated one from the Alexandria database"}, "ground_state": {"method": "r²SCAN+rVV10", "program": "dft", "energy_above_hull_meV_per_atom": 64, "magnetic_order": "none"}, "notes_on_the_results": {"notes": ["By Löwdin's projections, I1's p orbital along the axis of Vzz holds 1.51 electrons, and the two across it 1.90 each on average; I2's p orbital along the axis of Vzz holds 1.39 electrons, and the two across it 1.90 each on average; I3's p orbital along the axis of Vzz holds 1.53 electrons, and the two across it 1.92 each on average. These counts move charge from anions to cations, so they compare only between sites with like neighbours, and to about 0.03 electron. In our tests such counts followed large changes of a gradient, but not always those of about 10%.", "At K and Sn, a coarser mesh of k-points may change the gradient by up to a quarter, or by 0.04 × 10²¹ V/m² where it is small.", "The remaining notes are on the crystal's structure and ground state.", "In our runs, under 1% of the halogen-rich crystals that began from a measured structure were metals without moments. So the real crystal may distort, split its valences or take moments, and have a gap, though HSE06 seldom opened one in such a metal's own structure."]}, "run_times": {"this_property": ["r²SCAN+rVV10 single point with electric field gradients, 2 runs (9 atoms): 22 s (525 k-points) and 95 s (1,080 k-points) on 16 vCPUs.", "r²SCAN+rVV10 single point (9 atoms, 240 k-points): 42 s on 16 vCPUs (Intel Xeon).", "Together these used 42 vCPU-minutes."]}}